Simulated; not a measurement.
{"formula": "K2S2O6", "space_group": "P321", "property": "refractive index and optical absorption", "method": {"name": "r²SCAN by independent particles, moved to HSE06's gap, without excitons, local fields, phonons or spin–orbit coupling", "program": "dft", "known_error": "In our tests on 54 crystals with direct gaps over 1.2 eV, it missed the refractive index measured below the gap by 3% on average, while Abbe numbers were about a quarter too high, and absorption near the edge was often only half the measured."}, "notes": ["The onsets share the error of HSE06's gap. In our tests on 19 crystals other than halides to which it gave over 6 eV, HSE06 missed the measured gap, mostly an edge of absorption, by 0.65 eV on average, and was usually too narrow.", "The remaining notes are on the crystal's structure and ground state.", "The gap in r²SCAN is typically 20 to 30% too narrow, by our tests."], "caution": "The crystal's structure or ground state is in some doubt; see the notes after the results.", "values": {"refractive_index_at_long_wavelengths": 1.55, "electronic_permittivity": 2.4, "refractive_index_at_589_nm": 1.56, "refractive_index_at_589_nm_by_polarisation": {"across c": 1.56, "along c": 1.57}, "birefringence_at_long_wavelengths": 0.011, "birefringence_at_589_nm": 0.017, "abbe_number": 57, "onset_of_direct_absorption_at_1_per_μm_eV": 7.04, "onset_above_band_gap_eV": 0.03, "onset_of_direct_absorption_at_10_per_μm_eV": 7.13, "direct_absorption_at_589_nm_per_μm": 0, "efficiency_of_an_ideal_solar_cell_0.5_μm_thick_by_direct_absorption_percent": 0.0}, "measured": ["Measured: refractive index 1.455 (trigonal).", "Measured: refractive index 1.456 (trigonal 32, in the basal plane).", "Measured: refractive index 1.568 (single crystal, at 313 nm, along c, 298 K).", "Measured: refractive index 1.455 (single crystal, at 589 nm, in the basal plane).", "Measured: refractive index 1.5153 (single crystal, at 589 nm, along c).", "Measured: refractive index 1.465 (single crystal, at 405 nm, in the basal plane, 298 K)."], "structure": {"cell": {"a": 9.763, "c": 6.31}, "sites": [["K", "3e", 0.2903, 0, 0], ["K", "3f", 0.616, 0, 0.5], ["S", "2c", 0, 0, 0.3263], ["S", "2d", "1/3", "2/3", 0.1057], ["S", "2d", "1/3", "2/3", 0.7623], ["O", "6g", 0.0259, 0.8703, 0.2658], ["O", "6g", 0.1672, 0.6011, 0.1615], ["O", "6g", 0.3015, 0.7928, 0.7018]], "relaxed_in": "r²SCAN", "starting_structure": "a calculated one from the Materials Project"}, "ground_state": {"method": "r²SCAN", "program": "dft", "energy_above_hull_meV_per_atom": 27, "magnetic_order": "none"}, "notes_on_the_results": {"notes": ["Every transition is moved up by 1.00 eV, which makes the least direct gap 7.01 eV, as in HSE06. That is also its band gap.", "The transition across r²SCAN's least direct gap, at A, is weak: its Kane energy 2|p|²/m is 0.33 eV, as a mean over polarisations (0.00 across c and 1.0 along c). That is summed over the 2 transitions within about 0.03 eV of the lowest. The first transition at that point whose mean Kane energy is 1 eV or more lies 0.09 eV higher.", "Some polarisation reaches 1 per μm at 7.02 eV, and at 7.83 eV all of them do, a spread of 0.81 eV. By axis, it is first reached at 7.83 eV across c and 7.02 eV along c.", "Up to 14 eV, the mean ε₂, smoothed by 0.1 eV, has 5 peaks, of which the lowest in energy and the most prominent are 1.7 at 7.7 eV, 2.1 at 8.9 eV, 2.6 at 10.0 eV and 2.8 at 11.2 eV.", "The remaining notes are on the crystal's structure and ground state.", "The crystal's relaxation moved far from the starting structure."]}, "run_times": {"this_property": ["HSE06 single point with band energies (30 atoms, 9 k-points, bands at 4 k-points): 45 s on 16 vCPUs (AMD EPYC).", "r²SCAN single point with independent-particle optics (30 atoms, 36 k-points, 211 bands, k·p interpolation between the k-points): 1.9 min on 4 vCPUs (AMD EPYC).", "r²SCAN single point with independent-particle optics (30 atoms, 36 k-points, 1 k-point for the optics, 69 empty bands): 47 s on 4 vCPUs (AMD EPYC).", "Together these used 23 vCPU-minutes."]}}